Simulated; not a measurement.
{"formula": "Ni3TiSb2(PO4)6", "space_group": "R3", "property": "effective masses", "method": {"name": "r²SCAN+U without spin–orbit coupling or phonons, as the bare bands' conductivity masses, averaged over each edge's carriers at 300 K", "program": "The DFT code and BoltzTraP2 26.3.1"}, "notes": ["A carrier's mass is the harmonic mean over directions.", "The distance to the next band is the least at one k-point, among the states within 0.1 eV of the edge.", "A density-of-states mass is that of one band with both spins which would hold as many carriers.", "The moments are held in their order, which a real crystal may have lost at 300 K. Another order, even of nearly the same energy, can halve or double a heavy mass.", "These masses can depend strongly on the U, and with the same U two codes differed by a quarter in one of our tests. Real carriers in such a crystal may hop as small polarons, which are left out.", "Coordinates of k are in the reciprocal axes of the conventional cell.", "The remaining notes are on the crystal's structure and ground state.", "In our tests on oxides of divalent Mn or Ni, the gap in r²SCAN with a U was mostly too narrow, by up to 1.8 eV.", "r²SCAN+U can choose the wrong magnetic order, or give one to a crystal that really has none."], "caution": "Some of these results are doubtful; see the notes after them.", "values": {"electron_mass_mₑ": 2.1, "electron_masses_by_direction_mₑ": {"in the ab plane": 2.5, "along c": 1.6}, "electron_density_of_states_mass_mₑ": 1.3, "effective_density_of_conduction_states_at_300_K_per_cm3": 3.6e+19, "conduction_bottom_at": "Γ", "distance_to_the_next_conduction_band_of_its_spin_eV": 1.33, "distance_to_the_conduction_bottom_of_the_other_spin_eV": 0.04, "hole_mass_mₑ": 14, "hole_masses_by_direction_mₑ": {"in the ab plane": 11, "along c": 44}, "hole_density_of_states_mass_mₑ": 12, "effective_density_of_valence_states_at_300_K_per_cm3": 1e+21, "valence_top_at": "near k = (0.32, 0.42, 0.22)", "distance_to_the_next_valence_band_of_its_spin_eV": 0.0, "distance_to_the_valence_top_of_the_other_spin_eV": 0.03}, "structure": {"cell": {"a": 8.617, "c": 20.993}, "sites": [["Ni", "3a", 0, 0, 0], ["Ni", "3a", 0, 0, 0.1968], ["Ni", "3a", 0, 0, 0.4968], ["Ti", "3a", 0, 0, 0.7061], ["Sb", "3a", 0, 0, 0.3509], ["Sb", "3a", 0, 0, 0.8633], ["P", "9b", 0.0012, 0.7056, 0.0941], ["P", "9b", 0.044, 0.372, 0.2682], ["O", "9b", -0.0015, 0.7914, 0.1561], ["O", "9b", -0.0047, 0.7931, 0.0341], ["O", "9b", -0.0113, 0.8164, 0.7644], ["O", "9b", 0.0147, 0.1953, 0.6592], ["O", "9b", 0.0313, 0.1835, 0.2823], ["O", "9b", 0.1357, 0.4525, 0.2069], ["O", "9b", 0.1504, 0.4874, 0.597], ["O", "9b", 0.1808, 0.6919, 0.0864]], "relaxed_in": "r²SCAN+U (U = 2.4 eV on Ni and 1.4 eV on Ti)", "starting_structure": "a calculated one from the Materials Project"}, "ground_state": {"method": "r²SCAN+U", "program": "dft", "energy_above_hull_meV_per_atom": 120, "magnetic_order": "ferrimagnetic"}, "notes_on_the_results": {"on_the_method": {"known_error": "We have no test on magnets or on bands as narrow as its holes', whose masses depend strongly on the functional and the U, and whose real carriers often hop as small polarons."}}, "run_times": {"this_property": ["r²SCAN+U single point with band energies, 6 runs (36 atoms, 108 k-points, spin-polarised): from 50 s (bands at 1 k-point) to 8.5 min (bands at 320 k-points) on 16 vCPUs (Intel Xeon), summing to 24 min.", "BoltzTraP2, band interpolation and Boltzmann transport (36 atoms, 12 bands, 222 irreducible k-points): 6 s on 4 vCPUs (Intel Xeon).", "Together these used 6.5 vCPU-hours."]}}